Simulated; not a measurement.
{"subject": "a clean grain boundary", "material": "MgO (rock salt)", "boundary": "Σ13 (510)[001] symmetric tilt boundary", "method": "Plane-wave PAW DFT in our DFT code, at 0 K, without vibrations or spin–orbit coupling. The cell is a periodic bicrystal of 146 atoms, with two equivalent boundaries about 16 Å apart. r²SCAN relaxed its atoms (to 0.01 eV/Å, from a shaken start in place of the program's test for saddles) and its third vector, with the other two held at r²SCAN's bulk lattice. The boundary's energy is the bicrystal's excess over the perfect crystal, on the same k-points in the plane. The work of separation is the energy to part one boundary into two faces in the same repeat, so it has no plastic work and no larger reconstruction. The faces are as the cut leaves them, and may keep part of the boundary. r²SCAN relaxed the faces on a coarser mesh, and their energy is on the bicrystal's. The values in HSE06 and PBEsol are single points on r²SCAN's structures, scaled evenly to each method's own bulk volume. The bicrystal's mesh has 10 k-points (6 in HSE06), a Gaussian smearing of 0.01 eV is extrapolated to none, and the smooth cutoff's middle is 540 eV in r²SCAN, 510 eV in HSE06 and 510 eV in PBEsol. The search for lower electronic states was on for these energies.", "search": "Potentials only proposed the structures. 499 trials, many with annealing, varied the grains' slide and the boundary's number of atoms, in repeats of up to 2 coincidence cells, at the crystal's own composition. Most ran on the learned potential NEP89, and the learned potential PET-MAD ranked the best. The first two searches, which were independent, ended on the same energy. r²SCAN relaxed 3 candidates, and this is the lowest that ended soundly, or the simplest within 0.003 J/m² plus 0.7% of it. The cut is the weakest that the potential found among 61 flat and wavy ones.", "lab_check": "Too few measurements could be compared to pass or fail our energies of oxides' boundaries. The mean error of r²SCAN was 0.83 J/m² for 2 loosely measured polycrystals, MgO and Al₂O₃ (45% of their size). Two or three ordered boundaries stood for each.", "our_tests": "These are of samples from all our crystals. Of 62 boundaries searched again, about three times as long and from other seeds, 4 fell by 3 to 5% in energy and no other by over 1%. In 30, grains 1.7 times as thick changed the energy by 1.3% on average (at most 6.5%), and the excess volume by 0.03 Å (10% of its mean). Relaxing 13 again, with no symmetry and the program's own tolerances and test for saddles, left 12 within 0.5%, while one grain of the other transformed. On six, VASP's r²SCAN was within 3% of our DFT code's in the work of separation, and in the energy within 4%, or 0.003 J/m² for a twin of 0.02.", "doubts": ["Its work of separation is an upper bound, as a larger repeat or a further search may find a weaker cut."], "geometry": {"relation": "The upper grain is the lower one turned by 180° about the boundary's normal.", "disorientation_deg": 22.6, "lower_grain's_directions": {"x": "[001]", "y": "[1-50]"}, "r²SCAN_lattice_constants_A": [4.204, 4.204, 4.204], "in_series": ["symmetric tilt about [001], at 22.6° (the tilt angle, which is 0° on (100))"]}, "boundary_energy_J_m2": {"r²SCAN": 1.696, "HSE06": 1.587, "PBEsol": 1.601}, "work_of_separation_J_m2": {"r²SCAN": 1.1, "HSE06": 0.97, "PBEsol": 1.01}, "agreement": "The methods agree on the sign of the boundary's energy, and span 6% of r²SCAN's value. The methods agree on the sign of the work of separation, and span 12% of r²SCAN's value.", "r²SCAN_form": {"about": "A bond joins unlike atoms within 2.63 Å, so any between like atoms go uncounted. An atom is disturbed if its nearest shells, of twelve or more atoms, lie, as a root mean square, over a tenth of the shortest bond from their places in either grain. A hole's radius is the distance from its middle to the nearest nucleus. Counts are for one boundary.", "excess_volume_A3_per_A2": 1.26, "repeat_in_coincidence_cells": 1, "repeat's_area_A2": 45.1, "the_boundary's_plane_is": "a glide plane", "disturbed_atoms_per_nm2": 53.3, "net_bonds_missing_per_nm2": 17.8, "bonds_cut_in_separation_per_nm2": 8.9, "shortest_distances_A": {"bicrystal": {"Mg–Mg": 2.8, "Mg–O": 1.92, "O–O": 2.8}, "bulk": {"Mg–Mg": 2.97, "Mg–O": 2.1, "O–O": 2.97}}, "roomiest_hole's_radius_A": {"bicrystal": 2.94, "bulk": 1.82}}, "r²SCAN_sites": {"about": "The 12 most disturbed of the boundary's unlike sites, and then the bulk's.", "columns": ["element", "height_over_the_boundary_A", "in_each_repeat", "bonds", "shortest_bond_A", "mean_bond_A", "voronoi_volume_A3", "bader_charge_e"], "rows": [["Mg", 2.1, 2, 5, 2.03, 2.08, 13.4, 1.74], ["O", 2.07, 2, 5, 2.02, 2.08, 14.0, -1.74], ["Mg", 0.95, 2, 5, 1.92, 2.04, 11.4, 1.73], ["O", 0.96, 2, 5, 1.92, 2.03, 11.5, -1.73], ["Mg", 2.57, 2, 5, 2.02, 2.08, 13.4, 1.74], ["O", 2.53, 2, 5, 2.03, 2.08, 13.8, -1.73], ["Mg", 1.62, 2, 5, 2.04, 2.09, 11.6, 1.75], ["O", 1.58, 2, 5, 2.05, 2.1, 12.0, -1.74], ["Mg", 1.15, 2, 6, 2.06, 2.14, 9.9, 1.74], ["O", 1.14, 2, 6, 2.04, 2.14, 9.9, -1.75], ["Mg", 2.84, 2, 6, 1.98, 2.1, 9.3, 1.75], ["O", 2.86, 2, 6, 2.01, 2.11, 9.4, -1.75], ["Mg", "bulk", null, 6, 2.1, 2.1, 9.3, 1.74], ["O", "bulk", null, 6, 2.1, 2.1, 9.3, -1.74]]}, "band_edges_eV": {"about": "The bicrystal's levels are of its sampled k-points alone, which can miss their extremes by tenths of an eV, and a level within about 0.05 eV of an edge can't be told from it. The grains' edges are the perfect crystal's, aligned by the potentials at the atoms in their middles, and where the grains differ, the edge nearer to midgap is taken, and their offset alone narrows the cell's gap. A level beyond its edge, or a gap wider than the crystal's, comes from that sampling or the thin grains, and means only that no level was found in the gap there.", "r²SCAN": {"gap": 4.1, "the_perfect_crystal's_gap": 5.69, "highest_filled_level_over_the_valence_edge": 0.02, "lowest_empty_level_over_the_conduction_edge": -1.56}, "HSE06": {"gap": 5.09, "the_perfect_crystal's_gap": 6.55, "highest_filled_level_over_the_valence_edge": 0.0, "lowest_empty_level_over_the_conduction_edge": -1.46}, "PBEsol": {"gap": 3.51, "the_perfect_crystal's_gap": 4.62, "highest_filled_level_over_the_valence_edge": 0.01, "lowest_empty_level_over_the_conduction_edge": -1.09}}, "r²SCAN_other_forms": [{"repeat_in_coincidence_cells": 1, "boundary_energy_J_m2": 1.959, "excess_volume_A3_per_A2": 0.91}, {"repeat_in_coincidence_cells": 1, "boundary_energy_J_m2": 2.02, "excess_volume_A3_per_A2": 0.83}], "r²SCAN_structure": {"about": "The relaxed bicrystal, in Cartesian Å. One boundary lies at z = 16.31, and the other at about 0.", "cell": [[4.204, 0.0, 0.0], [0.0, 10.718, 0.0], [-2.102, -2.061, 32.621]], "atoms": ["Mg 0.00 4.77 0.74", "O 2.10 4.81 0.75", "O 0.00 2.74 0.93", "Mg 2.10 2.75 0.94", "O 2.10 0.73 1.37", "Mg 0.00 0.73 1.41", "O 0.00 9.46 1.86", "Mg 2.10 9.46 1.90", "O 2.10 7.48 2.32", "Mg 0.00 7.50 2.36", "Mg 2.10 5.42 2.64", "O 0.00 5.41 2.65", "O 2.10 3.25 3.09", "Mg 0.00 3.25 3.09", "Mg 2.10 1.22 3.49", "O 0.00 1.22 3.50", "Mg 0.00 9.90 3.94", "O 2.10 9.90 3.95", "Mg 2.10 7.84 4.36", "O 0.00 7.84 4.37", "O 2.10 5.77 4.74", "Mg 0.00 5.77 4.75", "Mg 2.10 3.71 5.13", "O 0.00 3.71 5.14", "Mg 0.00 1.65 5.57", "O 2.10 1.65 5.57", "O 0.00 10.31 6.00", "Mg 2.10 10.31 6.00", "O 2.10 8.24 6.41", "Mg 0.00 8.24 6.42", "O 0.00 6.18 6.81", "Mg 2.10 6.18 6.81", "O 2.10 4.12 7.21", "Mg 0.00 4.12 7.22", "Mg 2.10 2.07 7.63", "O 0.00 2.06 7.63", "O 2.10 0.00 8.05", "Mg 0.00 0.00 8.05", "O 0.00 8.65 8.47", "Mg 2.10 8.65 8.47", "Mg 0.00 6.59 8.88", "O 2.10 6.59 8.88", "O 0.00 4.54 9.29", "Mg 2.10 4.54 9.29", "Mg 0.00 2.47 9.68", "O 2.10 2.47 9.68", "O 0.00 0.41 10.10", "Mg 2.10 0.41 10.10", "O 2.10 9.07 10.53", "Mg 0.00 9.07 10.53", "O 0.00 7.01 10.96", "Mg 2.10 7.01 10.96", "Mg 0.00 4.95 11.35", "O 2.10 4.95 11.36", "O 0.00 2.88 11.72", "Mg 2.10 2.88 11.74", "O 2.10 0.81 12.15", "Mg 0.00 0.81 12.15", "O 0.00 9.50 12.60", "Mg 2.10 9.50 12.60", "Mg 0.00 7.47 13.01", "O 2.10 7.47 13.01", "O 0.00 5.31 13.45", "Mg 2.10 5.30 13.46", "Mg 0.00 3.22 13.74", "O 2.10 3.24 13.78", "Mg 2.10 1.25 14.20", "O 0.00 1.26 14.24", "Mg 0.00 -0.73 14.68", "O 2.10 -0.73 14.72", "Mg 2.10 7.97 15.16", "O 0.00 7.98 15.16", "O 2.10 5.91 15.34", "Mg 0.00 5.95 15.35", "Mg 2.10 5.95 17.26", "O 0.00 5.91 17.27", "O 2.10 7.98 17.45", "Mg 0.00 7.97 17.45", "O 0.00 -0.73 17.89", "Mg 2.10 -0.73 17.93", "O 2.10 1.26 18.37", "Mg 0.00 1.25 18.41", "O 0.00 3.24 18.84", "Mg 2.10 3.22 18.88", "Mg 0.00 5.30 19.15", "O 2.10 5.31 19.17", "O 0.00 7.47 19.60", "Mg 2.10 7.47 19.61", "Mg 0.00 -1.22 20.01", "O 2.10 -1.21 20.01", "Mg 2.10 0.81 20.46", "O 0.00 0.81 20.46", "Mg 0.00 2.88 20.88", "O 2.10 2.88 20.89", "O 0.00 4.95 21.26", "Mg 2.10 4.95 21.26", "Mg 0.00 7.01 21.65", "O 2.10 7.01 21.65", "O 0.00 9.07 22.09", "Mg 2.10 9.07 22.09", "Mg 0.00 0.41 22.51", "O 2.10 0.41 22.52", "O 0.00 2.47 22.93", "Mg 2.10 2.47 22.93", "Mg 0.00 4.54 23.33", "O 2.10 4.54 23.33", "O 0.00 6.60 23.73", "Mg 2.10 6.60 23.73", "Mg 0.00 8.66 24.14", "O 2.10 8.66 24.15", "O 0.00 0.00 24.57", "Mg 2.10 0.00 24.57", "Mg 0.00 2.06 24.99", "O 2.10 2.06 24.99", "O 0.00 4.12 25.39", "Mg 2.10 4.12 25.39", "Mg 0.00 6.19 25.79", "O 2.10 6.18 25.79", "O 0.00 8.25 26.20", "Mg 2.10 8.25 26.20", "O 2.10 -0.41 26.63", "Mg 0.00 -0.42 26.63", "O 0.00 1.65 27.06", "Mg 2.10 1.64 27.07", "Mg 0.00 3.71 27.46", "O 2.10 3.71 27.46", "O 0.00 5.78 27.83", "Mg 2.10 5.78 27.84", "O 2.10 7.84 28.26", "Mg 0.00 7.84 28.26", "O 0.00 -0.85 28.71", "Mg 2.10 -0.84 28.71", "Mg 0.00 1.18 29.11", "O 2.10 1.19 29.12", "O 0.00 3.35 29.55", "Mg 2.10 3.36 29.57", "Mg 0.00 5.44 29.84", "O 2.10 5.42 29.88", "Mg 2.10 7.40 30.31", "O 0.00 7.40 30.35", "Mg 0.00 -1.33 30.79", "O 2.10 -1.33 30.83", "Mg 2.10 0.68 31.27", "O 0.00 0.67 31.27", "O 2.10 2.74 31.45", "Mg 0.00 2.71 31.46"]}, "run_times": ["search for the boundary's low forms, on the learned potential NEP89 (in LAMMPS) and the learned potential PET-MAD, 2 runs: 439 to 576 s each on 16 vCPUs (AMD EPYC, Intel Xeon).", "r²SCAN relaxation of the bulk, in our DFT code (2 atoms): 5 s on 16 vCPUs (AMD EPYC).", "r²SCAN relaxation of one form of the boundary, with single points of it and of the perfect crystal, in our DFT code, 3 runs (144 to 146 atoms): 70 to 123 s each on 16 vCPUs (AMD EPYC).", "choice of the supercell (292 atoms): 1 s on 16 vCPUs (AMD EPYC).", "r²SCAN relaxation of the boundary's supercell, in our DFT code, 2 runs (292 atoms): 26 to 44 s each on 16 vCPUs (AMD EPYC).", "search for the weakest cut, on the learned potential PET-MAD (146 atoms): 171 s on 16 vCPUs (AMD EPYC).", "r²SCAN relaxation and single point of the cleaved cell, in our DFT code (146 atoms): 108 s on 32 vCPUs (AMD EPYC).", "r²SCAN single points of the bicrystal and the perfect crystal, in our DFT code, 3 runs (144 to 146 atoms): 157 to 235 s each on 16 vCPUs (AMD EPYC).", "HSE06 relaxation of the bulk, in our DFT code (2 atoms): 25 s on 16 vCPUs (AMD EPYC).", "HSE06 single points of the bicrystal and the perfect crystal, in our DFT code (146 atoms): 56 s on one H200.", "HSE06 single point of the cleaved cell, in our DFT code (146 atoms): 46 s on one H200.", "PBEsol relaxation of the bulk, in our DFT code (2 atoms): 5 s on 16 vCPUs (AMD EPYC).", "PBEsol single points of the bicrystal and the perfect crystal, in our DFT code (146 atoms): 148 s on 16 vCPUs (Intel Xeon).", "PBEsol single point of the cleaved cell, in our DFT code (146 atoms): 89 s on 32 vCPUs (Intel Xeon)."]}